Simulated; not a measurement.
{"material": "amorphous SiO₂/largely crystalline HfO₂ with an oxide layer of Mg, at 10.9×10¹⁴ cations/cm²", "family": "thinner and thicker dipole layers between amorphous silica and largely crystalline hafnia", "design": {"dopant": "Mg", "codopant": null, "share": 50, "cations": 12}, "added_cations_1e14_per_cm2": {"Mg": 10.88}, "method": "Learned potentials made this structure. NEP89 quenched the two films, and PET-MAD relaxed them, and then, with every mass set to 25 u, melted the middle of the stack at 5000 K, held it at 3200 K for 4.5 ps, cooled it to 1400 K in 9 ps and then to 100 K, and relaxed it. r²SCAN at 500 eV (PAW, Γ point, dipole correction) then relaxed it for up to 12 steps, towards 0.12 eV/Å. Atoms tagged 0 stayed where the potentials put them, and those tagged 2 moved as one body. The undoped stacks' and crystalline oxides' values were calculated beforehand in the DFT code, with the same PAW files. A threshold shift is the vacuum step of a blank, which is the same stack with a layer of HfO₂, less this stack's. The blank's layer has as many cations as this one. What HSE06 adds to the blank is taken from a blank with eight. No cell was tested for whether bonds still join the silica to the hafnia.", "check_against_measurements": "At this dose the method failed its check. With La, Al and Y, mean shifts from the blank were 0.37 V off, where predicting no shift gives 0.29, though the three came out in the measured order. From the stack with no layer, which wasn't the check's zero, they were 0.20 V off. The measured values were interpolated or scaled from other doses, and the other elements and quantities are unchecked at this one. Measured with Mg alone, in other stacks: −0.2 V (Ritzenthaler et al., ICICDT 2015) and −0.5 V (Sato et al., VLSI Symposium 2008), both at unknown doses.", "limits": "There is no silicon channel, gate metal or fixed charge, and the layer was put at the interface by hand. The potentials have no explicit long-range electrostatics. PET-MAD's energies favour large dipoles more than r²SCAN's do, so it probably exaggerates differences between layers. The slab's free faces can set its gap. The melt's height is fixed by an assumed volume for each oxide, which the added thickness mostly repeats.", "note": "This is one small glass. Its step scatters from glass to glass by 0.6 to 1.2 V, depending on the layer, so only the mean of many is a prediction. A state's shares are as the DFT code divides it among the atoms, and another division would give other shares.", "zero_of_the_shifts": "The blank only adds HfO₂ to HfO₂, which should shift nothing, yet its vacuum step lies 0.41 ± 0.05 V from that of the stack with no layer, for an unknown cause. So the zero of these shifts is unsure by about that much, and those from the blank were mostly more negative than the measured ones.", "threshold_shift_of_all_cells_V": {"mean": -0.498, "standard_error": 0.091, "cells": 128, "mean_from_the_stack_with_no_layer": -0.088}, "r2SCAN": {"vacuum_step_hafnia_less_silica_eV": -1.835, "slab_gap_eV": 3.469, "highest_filled_state_shares": {"O": 0.95, "Si": 0.03, "Hf": 0.0, "Mg": 0.02}, "lowest_empty_state_shares": {"O": 0.45, "Si": 0.0, "Hf": 0.54, "Mg": 0.0}, "threshold_shift_V": -0.236, "largest_force_left_eV_per_angstrom": 0.103, "dopants": {"Mg": {"effective_coordination_number": 3.97, "oxygen_bond_angstrom": 1.987, "share_of_its_oxygens_on_Si": 0.46, "share_of_its_oxygens_on_Hf": 0.62}}, "Si_O_Si_bridges": 38, "oxygens_on_one_Si": 19, "O_O_bonds": 0}, "structure_from_the_learned_potentials": {"cell_angstrom": [10.5, 10.5, 29.0], "elements": "O O O Si O O Si Si O O O O O O Si O O Si Si O O O Si O O Si Si Si Si O O O Si Si O O O O O O O O O Si O Si O O O O O O Si Si Si O Si O Si O Si O O Si O Si Si O O O O O O O Hf Hf O O O Hf O O O Hf O Hf Hf O O O O Hf O Hf O O Hf O Hf O Hf O O Hf O Hf O O O O O O Hf O O O O Hf Hf Hf O O O O O Hf O Hf O O O Hf Hf Hf O O Hf O Hf O O O O O Mg Mg Mg O Mg Mg O Mg Mg Mg O O O Mg Mg O O Mg O O O O Mg O", "tags": "010101000100110001111001111100000010100001110011001100111000000011110011212111122111122221111111211112222122122221112211222111121211211221221121111111111111111111111111", "positions_angstrom": [[1.491, 1.993, 8.83], [2.205, 6.569, 12.251], [9.067, 2.102, 5.324], [5.944, 6.588, 11.884], [9.126, 8.83, 7.482], [2.52, 9.097, 13.021], [10.117, 4.784, 8.206], [3.852, 3.66, 6.493], [1.049, 8.034, 7.549], [5.385, 5.205, 11.249], [8.272, 7.332, 5.482], [5.706, 0.946, 8.051], [7.178, 2.068, 9.854], [0.341, 10.23, 8.704], [5.2, 6.271, 7.108], [8.322, 10.027, 5.287], [3.523, 3.583, 8.054], [1.283, 0.566, 9.642], [3.096, 7.896, 12.092], [2.211, 10.249, 15.514], [6.909, 9.699, 12.237], [2.605, 4.09, 5.581], [10.39, 8.672, 8.485], [2.783, 0.043, 9.823], [6.694, 7.535, 10.807], [0.102, 1.702, 12.246], [5.097, 2.23, 14.129], [9.6, 4.444, 11.358], [1.323, 4.971, 5.956], [8.034, 4.657, 5.678], [4.728, 7.453, 6.102], [4.507, 6.543, 8.555], [7.152, 0.854, 8.802], [3.943, 8.838, 6.398], [2.971, 8.028, 10.457], [4.949, 4.838, 6.404], [10.035, 4.835, 9.798], [9.481, 3.463, 7.502], [6.614, 1.457, 5.606], [8.233, 0.871, 7.584], [0.058, 4.29, 5.216], [7.417, 9.92, 9.57], [1.349, 4.321, 14.248], [3.678, 9.226, 9.532], [1.112, 4.947, 7.584], [1.286, 8.006, 5.936], [0.636, 0.726, 11.101], [2.309, 4.419, 10.152], [4.82, 10.1, 5.971], [6.773, 6.34, 7.369], [0.032, 3.158, 11.598], [10.322, 7.882, 9.842], [9.26, 3.594, 5.885], [5.319, 1.043, 6.461], [2.253, 3.395, 8.983], [5.047, 9.482, 10.287], [2.053, 2.888, 14.35], [9.29, 6.03, 7.567], [9.034, 8.709, 5.858], [0.013, 8.662, 5.208], [8.076, 6.075, 6.485], [2.578, 8.879, 5.548], [1.52, 6.485, 5.459], [8.101, 0.973, 5.961], [4.975, 0.83, 14.907], [1.694, 9.135, 14.463], [6.593, 9.199, 10.775], [10.023, 5.754, 12.21], [3.565, 8.89, 7.977], [4.25, 2.17, 6.065], [1.217, 1.752, 13.479], [9.334, 1.243, 13.086], [6.936, 5.365, 23.086], [0.375, 7.537, 19.982], [4.224, 5.602, 23.185], [4.12, 5.126, 19.481], [3.884, 1.63, 17.715], [3.608, 2.898, 13.915], [1.461, 7.587, 14.957], [4.341, 1.699, 23.225], [8.248, 0.25, 23.227], [9.411, 6.282, 18.294], [0.571, 2.333, 18.46], [7.944, 10.119, 17.027], [5.76, 3.713, 19.72], [7.006, 7.292, 22.399], [1.442, 3.558, 21.616], [5.302, 7.315, 23.618], [0.022, 3.482, 23.205], [3.838, 5.942, 15.178], [4.638, 6.892, 18.712], [10.235, 1.033, 15.15], [9.903, 0.503, 17.014], [5.421, 8.891, 19.101], [8.492, 1.251, 20.787], [4.183, 8.564, 15.559], [9.598, 9.072, 23.02], [3.306, 9.377, 21.026], [2.258, 2.99, 17.731], [7.11, 7.649, 18.722], [10.027, 0.881, 19.221], [8.065, 8.05, 23.792], [8.351, 6.175, 21.254], [9.214, 5.102, 22.779], [5.731, 1.949, 21.792], [4.047, 10.42, 16.446], [2.755, 2.109, 22.143], [4.934, 5.389, 21.37], [5.976, 0.179, 19.842], [2.37, 5.015, 22.622], [3.019, 10.491, 23.384], [8.523, 9.006, 21.31], [6.426, 3.871, 21.637], [7.309, 4.523, 16.98], [8.897, 9.626, 18.798], [2.382, 3.893, 19.706], [10.297, 6.762, 23.265], [4.214, 8.929, 22.855], [3.664, 7.14, 16.864], [7.627, 2.749, 16.192], [4.671, 3.649, 23.7], [5.532, 0.01, 23.345], [8.059, 3.289, 22.684], [6.028, 2.135, 12.82], [2.523, 6.358, 20.208], [0.89, 5.826, 18.862], [1.089, 10.299, 19.719], [9.425, 1.794, 22.562], [8.035, 0.735, 15.241], [0.246, 0.344, 23.172], [3.64, 9.158, 18.122], [7.804, 6.501, 16.929], [6.868, 0.109, 21.719], [8.912, 7.786, 19.684], [1.866, 7.194, 17.779], [2.917, 7.342, 23.081], [1.728, 0.213, 21.652], [5.899, 3.233, 15.171], [1.334, 6.82, 21.873], [5.839, 8.763, 21.452], [0.401, 1.851, 21.078], [0.15, 5.082, 21.088], [0.876, 8.788, 21.988], [5.956, 9.81, 17.324], [5.302, 7.312, 14.506], [0.686, 6.687, 10.973], [6.543, 3.256, 11.23], [4.631, 7.515, 12.517], [5.67, 1.852, 18.84], [9.983, 7.842, 15.188], [5.936, 6.678, 16.299], [10.475, 4.578, 15.686], [2.255, 5.98, 14.102], [8.428, 5.652, 13.395], [7.381, 1.635, 17.77], [0.099, 9.59, 14.34], [9.45, 2.958, 15.43], [2.13, 8.614, 19.358], [5.237, 4.798, 16.142], [1.094, 4.658, 17.251], [6.696, 6.443, 13.313], [3.881, 5.628, 10.042], [8.419, 8.364, 16.206], [8.1, 4.234, 11.862], [1.683, 2.312, 15.829], [3.854, 4.562, 17.563], [7.445, 0.686, 13.214], [9.153, 6.015, 15.232]]}, "structure_after_r2SCAN": {"cell_angstrom": [10.5, 10.5, 29.0], "elements": "O O O Si O O Si Si O O O O O O Si O O Si Si O O O Si O O Si Si Si Si O O O Si Si O O O O O O O O O Si O Si O O O O O O Si Si Si O Si O Si O Si O O Si O Si Si O O O O O O O Hf Hf O O O Hf O O O Hf O Hf Hf O O O O Hf O Hf O O Hf O Hf O Hf O O Hf O Hf O O O O O O Hf O O O O Hf Hf Hf O O O O O Hf O Hf O O O Hf Hf Hf O O Hf O Hf O O O O O Mg Mg Mg O Mg Mg O Mg Mg Mg O O O Mg Mg O O Mg O O O O Mg O", "tags": "010101000100110001111001111100000010100001110011001100111000000011110011212111122111122221111111211112222122122221112211222111121211211221221121111111111111111111111111", "positions_angstrom": [[1.491, 1.993, 8.83], [2.264, 6.48, 12.148], [9.067, 2.102, 5.324], [6.001, 6.506, 11.778], [9.126, 8.83, 7.482], [2.583, 8.989, 13.0], [10.117, 4.784, 8.206], [3.852, 3.66, 6.493], [1.049, 8.034, 7.549], [5.451, 5.107, 11.165], [8.272, 7.332, 5.482], [5.706, 0.946, 8.051], [7.218, 2.058, 9.843], [0.387, 10.22, 8.646], [5.2, 6.271, 7.108], [8.322, 10.027, 5.287], [3.523, 3.583, 8.054], [1.324, 0.543, 9.597], [3.14, 7.822, 12.026], [2.23, 10.04, 15.508], [6.992, 9.56, 12.184], [2.605, 4.09, 5.581], [10.39, 8.672, 8.485], [2.846, 0.089, 9.793], [6.728, 7.458, 10.695], [0.15, 1.617, 12.19], [5.155, 2.04, 14.037], [9.662, 4.372, 11.347], [1.323, 4.971, 5.956], [8.034, 4.657, 5.678], [4.728, 7.453, 6.102], [4.507, 6.543, 8.555], [7.152, 0.854, 8.802], [3.943, 8.838, 6.398], [2.952, 8.067, 10.425], [4.949, 4.838, 6.404], [10.069, 4.816, 9.797], [9.481, 3.463, 7.502], [6.614, 1.457, 5.606], [8.233, 0.871, 7.584], [0.058, 4.29, 5.216], [7.423, 9.902, 9.53], [1.431, 4.161, 14.169], [3.701, 9.238, 9.523], [1.112, 4.947, 7.584], [1.286, 8.006, 5.936], [0.644, 0.633, 11.043], [2.325, 4.378, 10.166], [4.82, 10.1, 5.971], [6.773, 6.34, 7.369], [0.097, 3.084, 11.56], [10.295, 7.895, 9.849], [9.26, 3.594, 5.885], [5.319, 1.043, 6.461], [2.258, 3.38, 8.982], [5.08, 9.442, 10.279], [2.148, 2.735, 14.256], [9.29, 6.03, 7.567], [9.034, 8.709, 5.858], [0.013, 8.662, 5.208], [8.076, 6.075, 6.485], [2.578, 8.879, 5.548], [1.52, 6.485, 5.459], [8.101, 0.973, 5.961], [4.982, 0.628, 14.781], [1.727, 8.963, 14.415], [6.632, 9.121, 10.714], [10.07, 5.681, 12.21], [3.565, 8.89, 7.977], [4.25, 2.17, 6.065], [1.293, 1.613, 13.391], [9.393, 1.152, 13.035], [7.112, 5.106, 22.966], [0.504, 7.289, 19.881], [4.4, 5.344, 23.066], [4.271, 4.882, 19.373], [4.006, 1.396, 17.632], [3.694, 2.756, 13.79], [1.476, 7.403, 14.843], [4.517, 1.441, 23.106], [8.424, -0.008, 23.108], [9.528, 6.067, 18.159], [0.756, 2.078, 18.374], [8.029, 9.928, 16.944], [5.895, 3.453, 19.609], [7.182, 7.034, 22.28], [1.618, 3.3, 21.497], [5.479, 7.056, 23.499], [0.198, 3.224, 23.085], [3.917, 5.756, 15.054], [4.769, 6.667, 18.636], [10.341, 0.868, 15.077], [9.99, 0.336, 16.934], [5.511, 8.672, 19.02], [8.662, 0.998, 20.672], [4.236, 8.368, 15.448], [9.775, 8.814, 22.901], [3.501, 9.114, 20.887], [2.402, 2.768, 17.63], [7.228, 7.451, 18.624], [10.193, 0.627, 19.111], [8.241, 7.792, 23.673], [8.527, 5.917, 21.135], [9.39, 4.843, 22.66], [5.907, 1.69, 21.673], [4.123, 10.204, 16.354], [2.931, 1.85, 22.024], [5.11, 5.131, 21.251], [6.129, -0.058, 19.737], [2.546, 4.756, 22.503], [3.195, 10.233, 23.265], [8.699, 8.747, 21.191], [6.602, 3.612, 21.518], [7.392, 4.34, 16.86], [9.056, 9.386, 18.669], [2.566, 3.633, 19.606], [10.474, 6.503, 23.146], [4.39, 8.67, 22.735], [3.787, 6.923, 16.78], [7.721, 2.552, 16.117], [4.848, 3.391, 23.58], [5.708, -0.249, 23.226], [8.235, 3.031, 22.564], [6.099, 1.983, 12.741], [2.661, 6.103, 20.085], [0.992, 5.581, 18.755], [1.243, 10.032, 19.609], [9.602, 1.536, 22.442], [8.115, 0.555, 15.169], [0.422, 0.086, 23.053], [3.743, 8.907, 18.008], [7.875, 6.318, 16.844], [7.044, -0.149, 21.6], [9.055, 7.561, 19.551], [1.984, 6.934, 17.67], [3.093, 7.084, 22.961], [1.904, -0.046, 21.532], [5.973, 2.999, 15.105], [1.51, 6.561, 21.754], [6.015, 8.505, 21.332], [0.58, 1.591, 20.967], [0.31, 4.811, 20.961], [1.052, 8.53, 21.869], [6.038, 9.612, 17.225], [5.365, 7.148, 14.404], [0.666, 6.684, 10.963], [6.567, 3.209, 11.216], [4.678, 7.406, 12.405], [5.781, 1.608, 18.739], [10.001, 7.667, 15.037], [6.006, 6.489, 16.198], [10.557, 4.417, 15.605], [2.324, 5.824, 13.981], [8.45, 5.491, 13.358], [7.491, 1.44, 17.689], [0.139, 9.434, 14.25], [9.552, 2.782, 15.388], [2.248, 8.344, 19.238], [5.334, 4.602, 16.009], [1.182, 4.404, 17.169], [6.753, 6.337, 13.205], [3.913, 5.545, 10.007], [8.466, 8.179, 16.088], [8.165, 4.126, 11.844], [1.838, 2.123, 15.726], [3.977, 4.362, 17.443], [7.527, 0.556, 13.146], [9.203, 5.83, 15.158]]}, "run_times": ["melt and quench of 2 cells with the learned potential PET-MAD, 64 runs (168 atoms): 2,048 to 5,435 s each on 4 vCPUs (AMD EPYC, Intel Xeon).", "r²SCAN relaxation, 128 runs (168 atoms): 111 to 1,016 s each on 16 vCPUs (AMD EPYC, Intel Xeon).", "HSE06 single point, 4 runs (168 atoms): 385 to 671 s each on 16 vCPUs (AMD EPYC, Intel Xeon)."]}